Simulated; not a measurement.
{"formula": "YCu4", "space_group": "I4/mmm", "property": "relaxed structure and formation energy", "method": {"name": "r²SCAN", "program": "dft", "known_error": "On alloys and other crystals with few anions or none in our tests, it missed measured formation enthalpies by 0.05 eV per atom and volumes by 1.5% on average. Its competing phases and elements may have used any of our builds. Put on one zero, their energies agreed within 0.13 meV per atom in nine of ten, but about one magnetic run in fifty ended in another state."}, "notes": ["The hull is built from a list of measured and predicted phases of these elements, in the same method. Most of those were relaxed by a learned potential and then loosely by DFT, which in a few left the potential's cell as it was.", "In our tests the cohesive energies of 22 transition metals missed by 0.4 eV per atom on average, and a compound carries its elements' errors in proportion.", "The states at the Fermi level are averaged over about 0.1 eV.", "The formation energy is relative to hcp Y (ferromagnetic in r²SCAN, unlike the real metal; the moments lower that metal by about 40 meV per Y atom) and fcc Cu.", "Our list of phases has no other structure of this formula, so none was compared."], "structure": {"cell": {"a": 5.815, "c": 4.5}, "sites": [["Y", "2a", 0, 0, 0], ["Cu", "8j", 0.1973, 0.5, 0]], "relaxed_in": "r²SCAN", "before_relaxation": {"source": "a guess, made by putting other elements into a known structure and scaling its cell", "space_group": "I4/m", "cell": {"a": 6.281, "c": 3.888}, "sites": [["Y", "2a", 0, 0, 0], ["Cu", "8h", 0.2, 0.4, 0]]}}, "values": {"formation_energy_eV_per_atom": -0.113, "energy_above_hull_meV_per_atom": 91, "cohesive_energy_eV_per_atom": 4.05, "band_gap_eV": 0.0, "states_at_fermi_level_per_eV_per_atom": 0.4, "unenhanced_sommerfeld_coefficient_mJ_per_K2_per_mol_of_atoms": 0.95, "density_g_per_cm3": 7.49, "volume_Å3_per_atom": 15.22, "magnetic_order": "none", "dimensions_of_bonding": 3, "is_polar": false, "nearest_neighbours_Å": {"Cu–Cu": 2.29, "Y–Cu": 2.86}, "neighbours": {"Y": "16 Cu (8 at 2.86 and 8 at 3.13 Å)", "Cu": "7 Cu (1 at 2.29, 2 at 2.49 and 4 at 2.77 Å) and 4 Y (2 at 2.86 and 2 at 3.13 Å)"}, "lowest_mixture_of_other_formulas": [{"formula": "YCu5", "space_group": "P6/mmm", "share_of_atoms": 0.8, "formation_energy_eV_per_atom": -0.194, "structure_is_from": "the Materials Project"}, {"formula": "YCu2", "space_group": "Imma", "share_of_atoms": 0.2, "formation_energy_eV_per_atom": -0.244, "structure_is_from": "the Materials Project"}], "energy_above_that_mixture_meV_per_atom": 91}, "notes_on_the_results": {"notes": ["DFT reaches this structure both by itself and after a learned potential has taken the relaxation's first steps. No distortion of lower symmetry was looked for, except any that an order of spins or orbitals brings, so the crystal may be unstable against one.", "The crystal's relaxation began in space group I4/m with 5 atoms in the primitive cell, and ended within 0.03 Å of the higher symmetry of space group I4/mmm.", "No lower state came from starting with parallel spins."]}, "run_times": {"relaxation_and_ground_state": ["The learned potential PET-MAD, first guess at the structure, which DFT may not use (5 atoms): 15 s on 4 vCPUs (AMD EPYC).", "r²SCAN single point, 6 runs (5 atoms): from 6 s (8×8×8 k-mesh, light settings) to 10 s (8×8×8 k-mesh, spin-polarised, light settings) on 4 vCPUs (AMD EPYC), summing to 50 s.", "r²SCAN relaxation, 3 runs (5 atoms): from 8 s (192 k-points, 3 steps) to 22 s (500 k-points, 6 steps) on 4 vCPUs (AMD EPYC), summing to 45 s.", "r²SCAN single point with band energies (5 atoms, 9×9×9 k-mesh, bands at 240 k-points): 16 s on 4 vCPUs (AMD EPYC).", "Together these used 8.4 vCPU-minutes."]}}